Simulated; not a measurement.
{"formula": "GdMnTeO6", "space_group": "C2/c", "property": "relaxed structure and formation energy", "method": {"name": "r²SCAN+U (U = 1.7 eV on Mn)", "program": "dft", "known_error": "On oxides and halides with a U in our tests, it missed measured formation enthalpies by 0.03 eV per atom and volumes by 1% on average. Its competing phases and elements may have used any of our builds. Put on one zero, their energies agreed within 0.13 meV per atom in nine of ten, but about one magnetic run in fifty ended in another state."}, "notes": ["A learned potential took the relaxation's first steps, and DFT finished it. No distortion of lower symmetry was looked for, except any that an order of spins or orbitals brings, so the crystal may be unstable against one.", "The values with spin–orbit coupling rest on a further run, with no atom moved and the spins started along c. All the others leave it out.", "The hull is built from a list of measured and predicted phases of these elements, in the same method. Most of those were relaxed by a learned potential and then loosely by DFT, which in a few left the potential's cell as it was.", "The energies of the metals with a U, and of O₂, F₂ and Cl₂, each have a shift that is fitted to measured formation enthalpies.", "A label such as O1 counts that element's sites, in the structure's order.", "In our tests on oxides, the gap in r²SCAN with a U missed measured ones by 0.5 eV on average, and was about as often too wide as too narrow.", "r²SCAN+U can choose the wrong magnetic order, or give one to a crystal that really has none.", "With a U, an order of the d orbitals can distort a crystal far more than it really does."], "caution": "Some of these results are doubtful; see the notes after them.", "structure": {"cell": {"a": 5.3, "b": 8.764, "c": 9.883, "beta": 91.49}, "sites": [["Gd", "4a", 0, 0, 0], ["Mn", "4e", 0, 0.3291, 0.25], ["Te", "4e", 0, 0.6659, 0.25], ["O", "8f", 0.1331, 0.4972, 0.3578], ["O", "8f", 0.1583, 0.1904, 0.8665], ["O", "8f", 0.1903, 0.1745, 0.3525]], "relaxed_in": "r²SCAN+U (U = 1.7 eV on Mn)", "before_relaxation": {"source": "a calculated one from the Open Quantum Materials Database", "space_group": "P-31c", "cell": {"a": 5.182, "c": 9.738}, "sites": [["Gd", "2b", 0, 0, 0], ["Mn", "2c", "1/3", "2/3", 0.25], ["Te", "2d", "2/3", "1/3", 0.25], ["O", "12i", 0.0133, 0.3689, 0.6381]]}}, "values": {"formation_energy_eV_per_atom": -2.247, "energy_above_hull_meV_per_atom": 0, "band_gap_eV": 1.28, "gap_is_direct": false, "least_direct_gap_eV": 1.37, "density_g_per_cm3": 6.31, "volume_Å3_per_atom": 12.75, "magnetic_order": "ferromagnetic", "kind_of_order_is_decided_in_this_method": false, "net_moment_μB_per_formula_unit": 11.0, "formation_energy_with_spin_orbit_eV_per_atom": -2.239, "band_gap_with_spin_orbit_eV": 1.28, "dimensions_of_bonding": 3, "is_polar": false, "nearest_neighbours_Å": {"Te–O": 1.89, "Mn–O": 1.94, "Gd–O": 2.3}, "neighbours": {"Gd": "6 O (2 at 2.30, 2 at 2.36 and 2 at 2.37 Å) [GdO₆ octahedron]", "Mn": "6 O (2 at 1.94, 2 at 1.96 and 2 at 2.18 Å) [MnO₆ octahedron, uneven bonds, angles 78 to 96°]", "Te": "6 O (2 at 1.89, 2 at 1.94 and 2 at 1.95 Å) [TeO₆ octahedron, angles 81 to 96°]", "O1": "1 Mn at 1.94 Å, 1 Te at 1.94 Å (Mn–O–Te 99°) and 1 Gd at 2.37 Å", "O2": "1 Te at 1.89 Å, 1 Mn at 2.18 Å and 1 Gd at 2.30 Å", "O3": "1 Te at 1.95 Å, 1 Mn at 1.96 Å (Te–O–Mn 101°) and 1 Gd at 2.36 Å"}, "shortest_distances_of_other_pairs_Å": {"Gd–Mn": 3.8}, "lowest_mixture_of_other_formulas": [{"formula": "Gd2TeO6", "space_group": "P2_12_12_1", "share_of_atoms": 0.5, "formation_energy_eV_per_atom": -2.817, "structure_is_from": "the Materials Project"}, {"formula": "Mn2TeO6", "space_group": "P312", "share_of_atoms": 0.5, "formation_energy_eV_per_atom": -1.665, "structure_is_from": "our own calculations"}], "energy_above_that_mixture_meV_per_atom": -6}, "notes_on_the_results": {"notes": ["Another state ties with parallel spins, which are shown by convention.", "The crystal's relaxation began in space group P-31c with 18 atoms in the primitive cell, and didn't keep that symmetry.", "Through its 6 O, Gd shares corners with 6 Mn and 6 Te. Through its 6 O, Mn shares edges with 3 Te, and corners with 6 Gd. Through its 6 O, Te shares edges with 3 Mn, and corners with 6 Gd.", "The formation energy is relative to ferromagnetic hcp Gd, Mn's fitted energy, trigonal Te and O₂'s fitted energy.", "No other structure of this formula was found to lie lower.", "The magnetic order is undecided, since the lowest states are too close to rank with confidence.", "The gap depends on the order: in r²SCAN+U and on the same k-points, another state, with opposed spins and no net moment, has a gap that is 0.16 eV wider.", "Occupations of the d shells' natural orbitals, out of 1 for each spin, with U = 1.7 eV on Mn: Mn, majority 1.00 × 2, 0.99 × 2, 0.45 and minority 0.24, 0.16, 0.08, 0.06, 0.05.", "The electrons with a U may settle in several states, and this is the lowest that a search found in this cell. The orbitals with a U have less symmetry than the starting structure, and the atoms were free to follow.", "The band gap is indirect, from Γ to the zone-boundary point k = (0, 1, 0). Both edges of the gap belong to the majority spin. The least direct gap within one spin lies at the zone-boundary point k = (0, 1, 0). Here k is in the reciprocal axes of the conventional cell."]}, "run_times": {"relaxation_and_ground_state": ["The learned potential PET-OMat, first guess at the structure, which DFT may not use (18 atoms): 9 s on 4 vCPUs (AMD EPYC).", "r²SCAN+U single point (18 atoms, 48 k-points, spin-polarised): 56 s on 4 vCPUs (Intel Xeon Platinum 8259CL).", "r²SCAN+U search for the lowest filling of the orbitals, 3 runs (18 atoms, 12 k-points, spin-polarised, light settings): 14 s to 3.8 min each on 4 vCPUs (Intel Xeon 6975P-C), summing to 4.6 min.", "r²SCAN+U single point, 10 runs (spin-polarised): from 13 s (18 atoms, 24 k-points, light settings) to 1.9 min (36 atoms, 90 k-points) on 4 vCPUs, summing to 6.9 min.", "r²SCAN+U single point (18 atoms, 48 k-points, spin-polarised): 3 s on one H100 GPU.", "r²SCAN+U relaxation (18 atoms, 108 k-points, spin-polarised, 14 steps): 10 s on one H100 GPU.", "r²SCAN+U relaxation (18 atoms, 108 k-points, spin-polarised, 5 steps): 33 s on 16 vCPUs (AMD EPYC).", "r²SCAN+U relaxation, 2 runs (18 atoms, 48 k-points, spin-polarised): 50 s (3 steps) and 2.3 min (8 steps) on 4 vCPUs (Intel Xeon).", "r²SCAN+U single point, 11 runs (spin-polarised): from 9 s (18 atoms, 42 k-points, light settings) to 94 s (18 atoms, 180 k-points) on 16 vCPUs, summing to 4.2 min.", "r²SCAN+U single point, 4 runs (18 atoms, spin-polarised, light settings): from 51 s to 1.8 min (both of those: 42 k-points) on 4 vCPUs (Intel Xeon), summing to 4.5 min.", "r²SCAN+U single point with band energies (18 atoms, 180 k-points, bands at 78 k-points, spin-polarised): 4 s on one H100 GPU.", "r²SCAN+U single point with band energies, 2 runs (18 atoms, spin-polarised): 39 s (32 k-points, bands at 13 k-points) and 66 s (180 k-points, bands at 10 k-points) on 4 vCPUs (Intel Xeon).", "r²SCAN+U+SOC single point with band energies (18 atoms, 32 k-points, bands at 13 k-points): 1.7 min on 16 vCPUs (AMD EPYC).", "Together these used 3.2 vCPU-hours and 18 s of an H100."]}}